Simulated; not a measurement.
{"formula": "SrCu2Ga", "space_group": "R-3m", "property": "electron–phonon coupling and superconductivity", "method": {"name": "Harmonic phonons and their coupling to the electrons by linear response in r²SCAN, without spin–orbit coupling, and then the isotropic Eliashberg equations, with an assumed μ* of 0.13, the conventional value (arXiv:cond-mat/9604124), which we take at the phonons' root mean square energy", "program": "dft", "known_error": "In our tests on 39 superconductors it gave 0.3 to 5.5 times the measured transition temperature, and typically 1.3 times, on 20 its λ was typically 1.5 times the value inferred from experiment, and a few metals that hardly superconduct, or don't, got transitions of up to 12 K."}, "notes": ["The mesh of phonons stands for a supercell 11 Å wide. The electrons' smearing of 0.4 eV, with which the phonons were calculated, can hide a weak charge-density wave. For the sums over the Fermi surface, the phonons and their coupling were interpolated onto a much denser mesh.", "Our own script gets the gap at 0 K, which is Δ and not 2Δ, from the isotropic transition by Mitrović's fit, the coherence length from that gap, and the penetration depth from λ and the plasma energy, as means over directions for a crystal without defects."], "caution": "Some of these results are doubtful; see the notes after them.", "values": {"electron_phonon_coupling_lambda": 0.45, "lambda_by_the_element_that_moves": {"Sr": 0.1, "Cu": 0.14, "Ga": 0.2}, "three_lowest_branches_share_of_lambda_percent": 64, "most_strongly_coupled_share_of_the_zone_that_gives_half_of_lambda_percent": 37, "superconducting_temperature_K": 0.41, "superconducting_temperature_at_other_mu_star_K": {"0.10": 0.81, "0.16": 0.18}, "superconducting_temperature_anisotropic_K": 0.62, "superconducting_temperature_by_mcmillans_formula_K": 0.47, "superconducting_temperature_by_allen_and_dynes_formula_K": 0.47, "superconducting_gap_meV": 0.063, "london_penetration_depth_nm": 41, "coherence_length_nm": 1700, "sommerfeld_coefficient_with_phonon_enhancement_mJ_per_K2_per_mol_of_formula_units": 6.6, "states_of_both_spins_at_fermi_level_per_eV_per_atom": 0.48, "plasma_energy_eV": 5.8, "root_mean_square_fermi_speed_1e6_m_per_s": 0.75, "coupling_weighted_logarithmic_mean_phonon_energy_meV": 10, "coupling_weighted_root_mean_square_phonon_energy_meV": 13, "lambda_times_mean_square_phonon_energy_meV2": 71, "phonon_energy_below_which_half_of_lambda_lies_meV": 8.9, "highest_phonon_energy_meV": 31}, "structure": {"cell": {"a": 4.239, "c": 15.982}, "sites": [["Sr", "3a", 0, 0, 0], ["Cu", "6c", 0, 0, 0.1882], ["Ga", "3b", 0, 0, 0.5]], "relaxed_in": "r²SCAN", "starting_structure": "a measured one from the Crystallography Open Database"}, "ground_state": {"method": "r²SCAN", "program": "dft", "energy_above_hull_meV_per_atom": 0, "magnetic_order": "none"}, "notes_on_the_results": {"notes": ["The density of states is averaged over much less than 0.1 eV, and a mean over that range differs from it.", "The anisotropic transition temperature is from equations that let the gap vary over the Fermi surface, and follow the density of states away from the Fermi level. At a quarter of that temperature, the middle 90% of the states at the Fermi level have gaps of 0.065 to 0.133 meV, a spread of 81% of their mean. With a transition under 1 K, that spread is unsure, and isn't among the values.", "With an eighth of the points on the mesh for the Fermi surface, λ comes out within 1%, and the transition within 0.1 K. The full mesh's density of states is within 3% of the converged one. There were 2 runs, in which the phonons' mesh, the k-points and the Fermi surface's mesh stood for supercells of the following widths. At 11, 33 and 89 Å, the Fermi surface wasn't well resolved, and λ was 0.47. The run at 11, 33 and 134 Å gave this result. The phonons' own mesh wasn't refined. At q = (0, 0, 1.5) and q = (0.5, 0, 0.5) in the reciprocal axes of the cell that is given, where a distortion would double the primitive cell, the phonons are merely interpolated, so an instability there could be missed."]}, "run_times": {"this_property": ["r²SCAN single point (4 atoms, 128 k-points): 5 s on 4 vCPUs (AMD EPYC).", "r²SCAN relaxation (4 atoms, 500 k-points, 4 steps): 8 s on 4 vCPUs (AMD EPYC).", "r²SCAN relaxation (4 atoms, 2,560 k-points, 4 steps): 11 s on 16 vCPUs (AMD EPYC).", "r²SCAN DFPT electron–phonon coupling with its ground state, Boltzmann resistivity and Eliashberg equations (4 atoms, 432 k-points, 16-point q-mesh, 8,192-point fine k- and q-mesh): 32 min on 16 vCPUs (AMD EPYC).", "r²SCAN DFPT electron–phonon coupling with its ground state, Boltzmann resistivity and Eliashberg equations (4 atoms, 432 k-points, 16-point q-mesh, 27,648-point fine k- and q-mesh): 22 min on 60 vCPUs (Intel Xeon).", "Together these used 31 vCPU-hours."]}}